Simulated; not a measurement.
{"formula": "GdAg2InO4", "space_group": "P-3m1", "property": "refractive index and optical absorption", "method": {"name": "r²SCAN by independent particles, moved to HSE06's gap, without excitons, local fields, phonons or spin–orbit coupling", "program": "dft", "known_error": "We have no test on magnets, and in our tests on 54 other crystals with direct gaps over 1.2 eV, it missed the refractive index measured below the gap by 3% on average."}, "notes": ["In a magnet one shift for all transitions is crude, and those within an ion's own shell, which colour many such crystals, are missing. r²SCAN misplaces the f levels of Gd, so the transitions from or to them are unreliable.", "Spin–orbit coupling, which is left out, may change the gap and this spectrum.", "The onsets share the error of HSE06's gap. In our tests on 80 compounds of Cu or Ag, HSE06 missed the measured gap by 0.35 eV on average, and was usually too narrow.", "The remaining notes are on the crystal's structure and ground state.", "The gap of an oxide of Zn, Cd, In or tetravalent Sn in r²SCAN is often half the real one.", "r²SCAN can choose the wrong magnetic order, or give one to a crystal that really has none."], "caution": "Some of these results are doubtful; see the notes after them.", "values": {"refractive_index_at_long_wavelengths": 2.15, "electronic_permittivity": 4.61, "refractive_index_at_589_nm": 2.24, "refractive_index_at_589_nm_by_polarisation": {"across c": 2.27, "along c": 2.17}, "birefringence_at_long_wavelengths": 0.077, "birefringence_at_589_nm": 0.1, "abbe_number": null, "onset_of_direct_absorption_at_1_per_μm_eV": 3.24, "onset_above_band_gap_eV": 1.25, "onset_of_direct_absorption_at_10_per_μm_eV": 4.56, "direct_absorption_at_589_nm_per_μm": 0.0084, "efficiency_of_an_ideal_solar_cell_0.5_μm_thick_by_direct_absorption_percent": 2.5}, "structure": {"cell": {"a": 3.438, "c": 12.526}, "sites": [["Ag", "2d", "1/3", "2/3", 0.2541], ["Gd", "1a", 0, 0, 0], ["In", "1b", 0, 0, 0.5], ["O", "2d", "1/3", "2/3", 0.0896], ["O", "2d", "1/3", "2/3", 0.42]], "relaxed_in": "r²SCAN", "starting_structure": "a calculated one from the Open Quantum Materials Database"}, "ground_state": {"method": "r²SCAN", "program": "dft", "energy_above_hull_meV_per_atom": 37, "magnetic_order": "antiferromagnetic"}, "notes_on_the_results": {"notes": ["Every transition is moved up by 0.91 eV, which makes the least direct gap 2.02 eV, as in HSE06. The band gap in HSE06 is 1.99 eV, and without phonons nothing is absorbed between the two.", "The transition across r²SCAN's least direct gap is forbidden or nearly so: its Kane energy 2|p|²/m is under 0.01 eV. The first transition at that point whose mean Kane energy is 1 eV or more lies 1.65 eV higher.", "Direct absorption that is under 1 per μm, but can still matter in a thick piece, begins at the least direct gap of 2.02 eV.", "Some polarisation reaches 1 per μm at 3.18 eV, and at 3.31 eV all of them do, a spread of 0.13 eV.", "Up to 9 eV, the mean ε₂, smoothed by 0.1 eV, has peaks of 7.7 at 5.3 eV and 4.4 at 6.9 eV.", "Light of 589 nm lies above the direct gap, so the index there is the real part of a complex one, which we haven't tested and which can change fast with the wavelength. The mean index rises by 0.0770 from 656 to 486 nm, for an Abbe number of 16.1, which doesn't count, since the crystal absorbs at or near those wavelengths.", "Sunlight (AM1.5G) offers 14.8 mA/cm² above the band gap of 1.99 eV, of which a film 500 nm thick on a mirror, with no reflection at its front, absorbs 1.7. With only the radiative loss of a perfect absorber with that gap, a film's efficiency would be 2.5%."]}, "run_times": {"this_property": ["HSE06 single point with band energies (16 atoms, 36 k-points, bands at 4 k-points, spin-polarised): 35 s on 16 vCPUs (AMD EPYC).", "r²SCAN single point with independent-particle optics (16 atoms, 288 k-points, 170 bands, k·p interpolation between the k-points, spin-polarised): 2.8 min on 16 vCPUs (Intel Xeon).", "r²SCAN single point with independent-particle optics (16 atoms, 288 k-points, 1 k-point for the optics, 46 empty bands, spin-polarised): 43 s on 16 vCPUs (AMD EPYC).", "Together these used 66 vCPU-minutes."]}}